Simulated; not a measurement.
{"formula": "SrCa2AlO", "space_group": "P4/mmm", "property": "plasma frequency and Fermi velocity", "method": {"name": "r²SCAN", "program": "The DFT code and BoltzTraP2 26.3.1", "known_error": "In our tests on 28 metals, its plasma frequencies missed the measured ones by 13% in the median and were mostly too high, most of all in the magnets Fe and FeSn, at 1.7 and 2.6 times the measured."}, "notes": ["BoltzTraP2 interpolated the bands from 228 irreducible k-points. The sums over the Fermi surface are at 300 K, without spin–orbit coupling. The plasma frequency is Drude's, unscreened. All electrons are taken to have one mean free path λ, which isn't calculated. Correlations that make electrons heavier are left out.", "These are the figures of the magnetic order that is given, and can change much with that order."], "caution": "The crystal's structure or ground state is in some doubt; see the notes after the results.", "structure": {"cell": {"a": 4.812, "c": 5.224}, "sites": [["Sr", "1a", 0, 0, 0], ["Ca", "2e", 0, 0.5, 0.5], ["Al", "1c", 0.5, 0.5, 0], ["O", "1b", 0, 0, 0.5]], "relaxed_in": "r²SCAN", "starting_structure": "a calculated one from the Alexandria database"}, "values": {"plasma_frequency_eV": 3.03, "rms_fermi_velocity_1e5_m_per_s": 3.96, "resistivity_times_mean_free_path_1e-16_ohm_m2": 23.8, "lowest_plasma_frequency_eV": 1.64, "highest_plasma_frequency_eV": 3.53, "resistivity_times_mean_free_path_along_best_axis_1e-16_ohm_m2": 17.2, "resistivity_times_mean_free_path_along_worst_axis_1e-16_ohm_m2": 104}, "ground_state": {"method": "r²SCAN", "program": "dft", "energy_above_hull_meV_per_atom": 59, "magnetic_order": "antiferromagnetic", "kind_of_order_is_decided_in_this_method": false}, "notes_on_the_results": {"notes": ["The plasma frequency is 3.53 eV in the ab plane and 1.64 along c, with a root mean square of 3.03. On their own k-mesh, these sums have 0.54 states per eV and atom at the Fermi level.", "The resistivity times λ is 17.2 × 10⁻¹⁶ Ω m² in the ab plane and 104 along c, with a harmonic mean of 23.8.", "The remaining notes are on the crystal's structure and ground state.", "The magnetic order is undecided, since the lowest states are too close to rank with confidence. Only some starts reach its moments, and DFT often gives such a metal moments that the real one lacks, so this one's may not be real."]}, "run_times": {"this_property": ["r²SCAN single point with band energies, 5 runs (10 atoms, 384 k-points, spin-polarised): from 12 s (bands at 105 k-points) to 24 s (bands at 320 k-points) on 16 vCPUs (Intel Xeon), summing to 81 s.", "BoltzTraP2, band interpolation and Boltzmann transport, 3 runs (10 atoms, 10 bands): from 6 s (105 irreducible k-points) to 8 s (228 irreducible k-points) on 4 vCPUs (Intel Xeon), summing to 22 s.", "Together these used 23 vCPU-minutes."]}}